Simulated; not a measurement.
{"series": "A molecule breaks one of a surface atom's bonds (the etchant: HCl; the proton's relay: none; the surface: Si(100)-(2×1), with one Cl on each dimer atom; the site: 1; the bond: to *O (a back bond); the atom's end groups: Cl; the atom's bonds to the solid: 3)", "what_changes": "the O atoms in its back bonds", "about": "These values are gathered from the members' own records, and the series may have further members that aren't given here. A pair of members is compared in the methods that have both. The methods disagree on it if two put it in opposite orders, each by more than any stated margin, and it's otherwise too close to tell if one is within that margin. Signs are counted likewise. A percentage is null where the mean size is within the margin. Agreement between methods doesn't show that they're right.", "quantities": [{"quantity": "the barrier from the lowest earlier minimum on the surface to the saddle, in eV", "methods_and_checks": ["Plane-wave PAW DFT on slabs in VASP 6.6.1, with no zero-point terms. A learned potential proposed the structures, r²SCAN+rVV10 converged them, and any other method is a single point on those. Where 17 saddles from the same search were set against experiments, mostly for small molecules on silicon and metals, r²SCAN+rVV10's energy from the gas was off by 0.38 eV on average (70% of their mean size), and too low in 16. Against seven measured activation energies of eliminations from silanes, halodisilanes and germanes in the gas, r²SCAN+rVV10 with zero-point terms was off by 0.18 eV on average (8%), and missed our mark on the changes between like reactions (0.28 eV off, or about 100% of their mean size). On those molecules ωB97M-V (7%) and CCSD(T) (5%) met our marks. The highest step of one atom's removal didn't predict the measured activation energies of eight whole etches of Si and SiO₂, and missed our mark. Three of those, all by halogens or their atoms, had a stage for which no path to a stable product was found, and the other five were off by 0.8 eV on average (about 80%). These checks, and any counts of repeated searches, are from calculations in our DFT code, another code. The quickest 26 of 28 steps that were searched afresh in both codes had the same sort of outcome, though in one a search found only a part of the path. Their r²SCAN+rVV10 barriers and other energies differed by a mean 0.018 eV (under 2%), and by at most 0.05 eV but for two reaction energies (0.13 and 0.28 eV), whose searches probably found different products. The other 2 weren't compared. RPBE has no dispersion term, so can put a state that dispersion binds, as it does a large adsorbed molecule, far too high. The methods' agreement is therefore also counted without it. A value “on a cluster” is a hybrid's on the slab, corrected to the named method on a cluster that is cut from it, and so isn't independent of that hybrid's."], "members": [{"member": "1", "note": "The bond may stay as a dative one, so this is an addition across it.", "r²SCAN+rVV10": 1.26, "CCSD(T) on a cluster": 1.46, "HSE06-D3(BJ)": 1.3, "rev-vdW-DF2": 1.12, "RPBE": 1.85, "ωB97M-V on a cluster": 1.31}, {"member": "2", "r²SCAN+rVV10": 1.49, "CCSD(T) on a cluster": 1.79, "HSE06-D3(BJ)": 1.54, "rev-vdW-DF2": 1.33, "RPBE": 1.93, "ωB97M-V on a cluster": 1.65}], "agreement": {"margin": 0.03, "all methods but CCSD(T) on a cluster and RPBE and ωB97M-V on a cluster": {"on_each_member's_sign": {"agree": 2, "disagree": 0}, "on_each_pair's_order": {"agree": 1, "disagree": 0}}, "all methods": {"on_each_member's_sign": {"agree": 2, "disagree": 0}, "on_each_pair's_order": {"agree": 1, "disagree": 0}}, "HSE06-D3(BJ) against r²SCAN+rVV10": {"on_each_member's_sign": {"agree": 2, "disagree": 0}, "on_each_pair's_order": {"agree": 1, "disagree": 0}, "mean_difference": 0.045, "mean_absolute_difference_as_percent_of_the_mean_size": 3.3, "mean_absolute_difference_in_changes_between_members_as_percent_of_their_mean_size": 4.3}, "rev-vdW-DF2 against r²SCAN+rVV10": {"on_each_member's_sign": {"agree": 2, "disagree": 0}, "on_each_pair's_order": {"agree": 1, "disagree": 0}, "mean_difference": -0.15, "mean_absolute_difference_as_percent_of_the_mean_size": 10.9, "mean_absolute_difference_in_changes_between_members_as_percent_of_their_mean_size": 8.7}, "CCSD(T) on a cluster against r²SCAN+rVV10": {"on_each_member's_sign": {"agree": 2, "disagree": 0}, "on_each_pair's_order": {"agree": 1, "disagree": 0}, "mean_difference": 0.25, "mean_absolute_difference_as_percent_of_the_mean_size": 18.2, "mean_absolute_difference_in_changes_between_members_as_percent_of_their_mean_size": 43.5}, "RPBE against r²SCAN+rVV10": {"on_each_member's_sign": {"agree": 2, "disagree": 0}, "on_each_pair's_order": {"agree": 1, "disagree": 0}, "mean_difference": 0.515, "mean_absolute_difference_as_percent_of_the_mean_size": 37.5, "mean_absolute_difference_in_changes_between_members_as_percent_of_their_mean_size": 65.2}, "ωB97M-V on a cluster against r²SCAN+rVV10": {"on_each_member's_sign": {"agree": 2, "disagree": 0}, "on_each_pair's_order": {"agree": 1, "disagree": 0}, "mean_difference": 0.105, "mean_absolute_difference_as_percent_of_the_mean_size": 7.6, "mean_absolute_difference_in_changes_between_members_as_percent_of_their_mean_size": 47.8}}}, {"quantity": "the largest rise on the whole way from the reactants to the products, any desorption included, in eV", "methods_and_checks": ["Plane-wave PAW DFT on slabs in VASP 6.6.1, with no zero-point terms. A learned potential proposed the structures, r²SCAN+rVV10 converged them, and any other method is a single point on those. Where 17 saddles from the same search were set against experiments, mostly for small molecules on silicon and metals, r²SCAN+rVV10's energy from the gas was off by 0.38 eV on average (70% of their mean size), and too low in 16. Against seven measured activation energies of eliminations from silanes, halodisilanes and germanes in the gas, r²SCAN+rVV10 with zero-point terms was off by 0.18 eV on average (8%), and missed our mark on the changes between like reactions (0.28 eV off, or about 100% of their mean size). On those molecules ωB97M-V (7%) and CCSD(T) (5%) met our marks. The highest step of one atom's removal didn't predict the measured activation energies of eight whole etches of Si and SiO₂, and missed our mark. Three of those, all by halogens or their atoms, had a stage for which no path to a stable product was found, and the other five were off by 0.8 eV on average (about 80%). These checks, and any counts of repeated searches, are from calculations in our DFT code, another code. The quickest 26 of 28 steps that were searched afresh in both codes had the same sort of outcome, though in one a search found only a part of the path. Their r²SCAN+rVV10 barriers and other energies differed by a mean 0.018 eV (under 2%), and by at most 0.05 eV but for two reaction energies (0.13 and 0.28 eV), whose searches probably found different products. The other 2 weren't compared. RPBE has no dispersion term, so can put a state that dispersion binds, as it does a large adsorbed molecule, far too high. The methods' agreement is therefore also counted without it. A value “on a cluster” is a hybrid's on the slab, corrected to the named method on a cluster that is cut from it, and so isn't independent of that hybrid's."], "members": [{"member": "1", "note": "The bond may stay as a dative one, so this is an addition across it.", "r²SCAN+rVV10": 1.26, "CCSD(T) on a cluster": 1.46, "HSE06-D3(BJ)": 1.3, "rev-vdW-DF2": 1.12, "RPBE": 1.88, "ωB97M-V on a cluster": 1.31}, {"member": "2", "r²SCAN+rVV10": 1.49, "CCSD(T) on a cluster": 1.79, "HSE06-D3(BJ)": 1.54, "rev-vdW-DF2": 1.33, "RPBE": 1.98, "ωB97M-V on a cluster": 1.65}], "agreement": {"margin": 0.03, "all methods but CCSD(T) on a cluster and RPBE and ωB97M-V on a cluster": {"on_each_member's_sign": {"agree": 2, "disagree": 0}, "on_each_pair's_order": {"agree": 1, "disagree": 0}}, "all methods": {"on_each_member's_sign": {"agree": 2, "disagree": 0}, "on_each_pair's_order": {"agree": 1, "disagree": 0}}, "HSE06-D3(BJ) against r²SCAN+rVV10": {"on_each_member's_sign": {"agree": 2, "disagree": 0}, "on_each_pair's_order": {"agree": 1, "disagree": 0}, "mean_difference": 0.045, "mean_absolute_difference_as_percent_of_the_mean_size": 3.3, "mean_absolute_difference_in_changes_between_members_as_percent_of_their_mean_size": 4.3}, "rev-vdW-DF2 against r²SCAN+rVV10": {"on_each_member's_sign": {"agree": 2, "disagree": 0}, "on_each_pair's_order": {"agree": 1, "disagree": 0}, "mean_difference": -0.15, "mean_absolute_difference_as_percent_of_the_mean_size": 10.9, "mean_absolute_difference_in_changes_between_members_as_percent_of_their_mean_size": 8.7}, "CCSD(T) on a cluster against r²SCAN+rVV10": {"on_each_member's_sign": {"agree": 2, "disagree": 0}, "on_each_pair's_order": {"agree": 1, "disagree": 0}, "mean_difference": 0.25, "mean_absolute_difference_as_percent_of_the_mean_size": 18.2, "mean_absolute_difference_in_changes_between_members_as_percent_of_their_mean_size": 43.5}, "RPBE against r²SCAN+rVV10": {"on_each_member's_sign": {"agree": 2, "disagree": 0}, "on_each_pair's_order": {"agree": 1, "disagree": 0}, "mean_difference": 0.555, "mean_absolute_difference_as_percent_of_the_mean_size": 40.4, "mean_absolute_difference_in_changes_between_members_as_percent_of_their_mean_size": 56.5}, "ωB97M-V on a cluster against r²SCAN+rVV10": {"on_each_member's_sign": {"agree": 2, "disagree": 0}, "on_each_pair's_order": {"agree": 1, "disagree": 0}, "mean_difference": 0.105, "mean_absolute_difference_as_percent_of_the_mean_size": 7.6, "mean_absolute_difference_in_changes_between_members_as_percent_of_their_mean_size": 47.8}}}, {"quantity": "the saddle's energy from the gas, in eV", "methods_and_checks": ["Plane-wave PAW DFT on slabs in VASP 6.6.1, with no zero-point terms. A learned potential proposed the structures, r²SCAN+rVV10 converged them, and any other method is a single point on those. Where 17 saddles from the same search were set against experiments, mostly for small molecules on silicon and metals, r²SCAN+rVV10's energy from the gas was off by 0.38 eV on average (70% of their mean size), and too low in 16. Against seven measured activation energies of eliminations from silanes, halodisilanes and germanes in the gas, r²SCAN+rVV10 with zero-point terms was off by 0.18 eV on average (8%), and missed our mark on the changes between like reactions (0.28 eV off, or about 100% of their mean size). On those molecules ωB97M-V (7%) and CCSD(T) (5%) met our marks. The highest step of one atom's removal didn't predict the measured activation energies of eight whole etches of Si and SiO₂, and missed our mark. Three of those, all by halogens or their atoms, had a stage for which no path to a stable product was found, and the other five were off by 0.8 eV on average (about 80%). These checks, and any counts of repeated searches, are from calculations in our DFT code, another code. The quickest 26 of 28 steps that were searched afresh in both codes had the same sort of outcome, though in one a search found only a part of the path. Their r²SCAN+rVV10 barriers and other energies differed by a mean 0.018 eV (under 2%), and by at most 0.05 eV but for two reaction energies (0.13 and 0.28 eV), whose searches probably found different products. The other 2 weren't compared. RPBE has no dispersion term, so can put a state that dispersion binds, as it does a large adsorbed molecule, far too high. The methods' agreement is therefore also counted without it. A value “on a cluster” is a hybrid's on the slab, corrected to the named method on a cluster that is cut from it, and so isn't independent of that hybrid's."], "members": [{"member": "1", "note": "The bond may stay as a dative one, so this is an addition across it.", "r²SCAN+rVV10": 1.12, "CCSD(T) on a cluster": 1.32, "HSE06-D3(BJ)": 1.13, "rev-vdW-DF2": 0.97, "RPBE": 1.88, "ωB97M-V on a cluster": 1.17}, {"member": "2", "r²SCAN+rVV10": 1.32, "CCSD(T) on a cluster": 1.63, "HSE06-D3(BJ)": 1.37, "rev-vdW-DF2": 1.18, "RPBE": 1.98, "ωB97M-V on a cluster": 1.5}], "agreement": {"margin": 0.03, "all methods but CCSD(T) on a cluster and RPBE and ωB97M-V on a cluster": {"on_each_member's_sign": {"agree": 2, "disagree": 0}, "on_each_pair's_order": {"agree": 1, "disagree": 0}}, "all methods": {"on_each_member's_sign": {"agree": 2, "disagree": 0}, "on_each_pair's_order": {"agree": 1, "disagree": 0}}, "HSE06-D3(BJ) against r²SCAN+rVV10": {"on_each_member's_sign": {"agree": 2, "disagree": 0}, "on_each_pair's_order": {"agree": 1, "disagree": 0}, "mean_difference": 0.03, "mean_absolute_difference_as_percent_of_the_mean_size": 2.5, "mean_absolute_difference_in_changes_between_members_as_percent_of_their_mean_size": 20.0}, "rev-vdW-DF2 against r²SCAN+rVV10": {"on_each_member's_sign": {"agree": 2, "disagree": 0}, "on_each_pair's_order": {"agree": 1, "disagree": 0}, "mean_difference": -0.145, "mean_absolute_difference_as_percent_of_the_mean_size": 11.9, "mean_absolute_difference_in_changes_between_members_as_percent_of_their_mean_size": 5.0}, "CCSD(T) on a cluster against r²SCAN+rVV10": {"on_each_member's_sign": {"agree": 2, "disagree": 0}, "on_each_pair's_order": {"agree": 1, "disagree": 0}, "mean_difference": 0.255, "mean_absolute_difference_as_percent_of_the_mean_size": 20.9, "mean_absolute_difference_in_changes_between_members_as_percent_of_their_mean_size": 55.0}, "RPBE against r²SCAN+rVV10": {"on_each_member's_sign": {"agree": 2, "disagree": 0}, "on_each_pair's_order": {"agree": 1, "disagree": 0}, "mean_difference": 0.71, "mean_absolute_difference_as_percent_of_the_mean_size": 58.2, "mean_absolute_difference_in_changes_between_members_as_percent_of_their_mean_size": 50.0}, "ωB97M-V on a cluster against r²SCAN+rVV10": {"on_each_member's_sign": {"agree": 2, "disagree": 0}, "on_each_pair's_order": {"agree": 1, "disagree": 0}, "mean_difference": 0.115, "mean_absolute_difference_as_percent_of_the_mean_size": 9.4, "mean_absolute_difference_in_changes_between_members_as_percent_of_their_mean_size": 65.0}}}, {"quantity": "the adsorption energy, in eV", "methods_and_checks": ["Plane-wave PAW DFT on slabs in VASP 6.6.1, with no zero-point terms. A learned potential proposed the structures, r²SCAN+rVV10 converged them, and any other method is a single point on those. Where 17 saddles from the same search were set against experiments, mostly for small molecules on silicon and metals, r²SCAN+rVV10's energy from the gas was off by 0.38 eV on average (70% of their mean size), and too low in 16. Against seven measured activation energies of eliminations from silanes, halodisilanes and germanes in the gas, r²SCAN+rVV10 with zero-point terms was off by 0.18 eV on average (8%), and missed our mark on the changes between like reactions (0.28 eV off, or about 100% of their mean size). On those molecules ωB97M-V (7%) and CCSD(T) (5%) met our marks. The highest step of one atom's removal didn't predict the measured activation energies of eight whole etches of Si and SiO₂, and missed our mark. Three of those, all by halogens or their atoms, had a stage for which no path to a stable product was found, and the other five were off by 0.8 eV on average (about 80%). These checks, and any counts of repeated searches, are from calculations in our DFT code, another code. The quickest 26 of 28 steps that were searched afresh in both codes had the same sort of outcome, though in one a search found only a part of the path. Their r²SCAN+rVV10 barriers and other energies differed by a mean 0.018 eV (under 2%), and by at most 0.05 eV but for two reaction energies (0.13 and 0.28 eV), whose searches probably found different products. The other 2 weren't compared. RPBE has no dispersion term, so can put a state that dispersion binds, as it does a large adsorbed molecule, far too high. The methods' agreement is therefore also counted without it. A value “on a cluster” is a hybrid's on the slab, corrected to the named method on a cluster that is cut from it, and so isn't independent of that hybrid's."], "members": [{"member": "1", "note": "The bond may stay as a dative one, so this is an addition across it.", "r²SCAN+rVV10": -0.15, "CCSD(T) on a cluster": -0.14, "HSE06-D3(BJ)": -0.17, "rev-vdW-DF2": -0.15, "RPBE": 0.03, "ωB97M-V on a cluster": -0.14}, {"member": "2", "r²SCAN+rVV10": -0.17, "CCSD(T) on a cluster": -0.15, "HSE06-D3(BJ)": -0.17, "rev-vdW-DF2": -0.16, "RPBE": 0.06, "ωB97M-V on a cluster": -0.16}], "agreement": {"margin": 0.03, "all methods but CCSD(T) on a cluster and RPBE and ωB97M-V on a cluster": {"on_each_member's_sign": {"agree": 2, "disagree": 0}, "on_each_pair's_order": {"agree": 0, "disagree": 0, "too_close_to_tell": 1}}, "all methods": {"on_each_member's_sign": {"agree": 0, "disagree": 1, "too_close_to_tell": 1}, "on_each_pair's_order": {"agree": 0, "disagree": 0, "too_close_to_tell": 1}}, "HSE06-D3(BJ) against r²SCAN+rVV10": {"on_each_member's_sign": {"agree": 2, "disagree": 0}, "on_each_pair's_order": {"agree": 0, "disagree": 0, "too_close_to_tell": 1}, "mean_difference": -0.01, "mean_absolute_difference_as_percent_of_the_mean_size": 6.3, "mean_absolute_difference_in_changes_between_members_as_percent_of_their_mean_size": null}, "rev-vdW-DF2 against r²SCAN+rVV10": {"on_each_member's_sign": {"agree": 2, "disagree": 0}, "on_each_pair's_order": {"agree": 0, "disagree": 0, "too_close_to_tell": 1}, "mean_difference": 0.005, "mean_absolute_difference_as_percent_of_the_mean_size": 3.1, "mean_absolute_difference_in_changes_between_members_as_percent_of_their_mean_size": null}, "CCSD(T) on a cluster against r²SCAN+rVV10": {"on_each_member's_sign": {"agree": 2, "disagree": 0}, "on_each_pair's_order": {"agree": 0, "disagree": 0, "too_close_to_tell": 1}, "mean_difference": 0.015, "mean_absolute_difference_as_percent_of_the_mean_size": 9.4, "mean_absolute_difference_in_changes_between_members_as_percent_of_their_mean_size": null}, "RPBE against r²SCAN+rVV10": {"on_each_member's_sign": {"agree": 0, "disagree": 1, "too_close_to_tell": 1}, "on_each_pair's_order": {"agree": 0, "disagree": 0, "too_close_to_tell": 1}, "mean_difference": 0.205, "mean_absolute_difference_as_percent_of_the_mean_size": 128.1, "mean_absolute_difference_in_changes_between_members_as_percent_of_their_mean_size": null}, "ωB97M-V on a cluster against r²SCAN+rVV10": {"on_each_member's_sign": {"agree": 2, "disagree": 0}, "on_each_pair's_order": {"agree": 0, "disagree": 0, "too_close_to_tell": 1}, "mean_difference": 0.01, "mean_absolute_difference_as_percent_of_the_mean_size": 6.2, "mean_absolute_difference_in_changes_between_members_as_percent_of_their_mean_size": null}}}, {"quantity": "the reaction energy, in eV", "methods_and_checks": ["Plane-wave PAW DFT on slabs in VASP 6.6.1, with no zero-point terms. A learned potential proposed the structures, r²SCAN+rVV10 converged them, and any other method is a single point on those. Where 17 saddles from the same search were set against experiments, mostly for small molecules on silicon and metals, r²SCAN+rVV10's energy from the gas was off by 0.38 eV on average (70% of their mean size), and too low in 16. Against seven measured activation energies of eliminations from silanes, halodisilanes and germanes in the gas, r²SCAN+rVV10 with zero-point terms was off by 0.18 eV on average (8%), and missed our mark on the changes between like reactions (0.28 eV off, or about 100% of their mean size). On those molecules ωB97M-V (7%) and CCSD(T) (5%) met our marks. The highest step of one atom's removal didn't predict the measured activation energies of eight whole etches of Si and SiO₂, and missed our mark. Three of those, all by halogens or their atoms, had a stage for which no path to a stable product was found, and the other five were off by 0.8 eV on average (about 80%). These checks, and any counts of repeated searches, are from calculations in our DFT code, another code. The quickest 26 of 28 steps that were searched afresh in both codes had the same sort of outcome, though in one a search found only a part of the path. Their r²SCAN+rVV10 barriers and other energies differed by a mean 0.018 eV (under 2%), and by at most 0.05 eV but for two reaction energies (0.13 and 0.28 eV), whose searches probably found different products. The other 2 weren't compared. RPBE has no dispersion term, so can put a state that dispersion binds, as it does a large adsorbed molecule, far too high. The methods' agreement is therefore also counted without it. A value “on a cluster” is a hybrid's on the slab, corrected to the named method on a cluster that is cut from it, and so isn't independent of that hybrid's."], "members": [{"member": "1", "note": "The bond may stay as a dative one, so this is an addition across it. It's to the lowest product found. The path's own is +1.07 eV in r²SCAN+rVV10.", "r²SCAN+rVV10": 0.96, "HSE06-D3(BJ)": 0.92, "rev-vdW-DF2": 0.82, "RPBE": 1.65}, {"member": "2", "r²SCAN+rVV10": 0.24, "CCSD(T) on a cluster": 0.46, "HSE06-D3(BJ)": 0.31, "rev-vdW-DF2": 0.15, "RPBE": 0.97, "ωB97M-V on a cluster": 0.36}], "agreement": {"margin": 0.03, "all methods but RPBE and CCSD(T) on a cluster and ωB97M-V on a cluster": {"on_each_member's_sign": {"agree": 2, "disagree": 0}, "on_each_pair's_order": {"agree": 1, "disagree": 0}}, "all methods": {"on_each_member's_sign": {"agree": 2, "disagree": 0}, "on_each_pair's_order": {"agree": 1, "disagree": 0}}, "HSE06-D3(BJ) against r²SCAN+rVV10": {"on_each_member's_sign": {"agree": 2, "disagree": 0}, "on_each_pair's_order": {"agree": 1, "disagree": 0}, "mean_difference": 0.015, "mean_absolute_difference_as_percent_of_the_mean_size": 9.2, "mean_absolute_difference_in_changes_between_members_as_percent_of_their_mean_size": 15.3}, "rev-vdW-DF2 against r²SCAN+rVV10": {"on_each_member's_sign": {"agree": 2, "disagree": 0}, "on_each_pair's_order": {"agree": 1, "disagree": 0}, "mean_difference": -0.115, "mean_absolute_difference_as_percent_of_the_mean_size": 19.2, "mean_absolute_difference_in_changes_between_members_as_percent_of_their_mean_size": 6.9}, "RPBE against r²SCAN+rVV10": {"on_each_member's_sign": {"agree": 2, "disagree": 0}, "on_each_pair's_order": {"agree": 1, "disagree": 0}, "mean_difference": 0.71, "mean_absolute_difference_as_percent_of_the_mean_size": 118.3, "mean_absolute_difference_in_changes_between_members_as_percent_of_their_mean_size": 5.6}}}]}